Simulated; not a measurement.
{"formula": "CrRhAs", "space_group": "P-62m", "property": "Bader charges", "method": {"name": "r²SCAN, with Bader's analysis of the density", "program": "our DFT code", "known_error": "In our tests on over 100 crystals, our DFT code's and VASP's mean charges of an element differed by 0.01 e in the median, and by about 0.3 e at most, in perchlorates, where our DFT code's match a calculation with all the electrons."}, "notes": ["Sites are numbered by element in the order of the structure's list, and are given only where an element's atoms differ by 0.05 e or more.", "A range is over the atoms of one site, which the magnetic order or its distortion makes unlike.", "A Bader charge is not an oxidation state: in a salt it's usually smaller, and in an alloy it also counts how the atoms share the space.", "Our own script averages the atoms' charges, and gives any maximum of the density on a bond between two like atoms of a non-metal or metalloid to those atoms.", "Electrons between the atoms, as in an electride, count as an atom's unless the density has a maximum there.", "The remaining notes are on the crystal's structure and ground state.", "r²SCAN can give a metal moments that are too large, or that the real one lacks, and can choose the wrong order.", "r²SCAN's large moments on Cr made several metals' volumes over 5% too large in our tests."], "caution": "The crystal's structure or ground state is in some doubt; see the notes after the results.", "values": {"mean_charges_e": {"Cr": 0.98, "Rh": -0.46, "As": -0.52}, "charges_of_unlike_sites_e": {"As1": -0.27, "As2": {"from": -0.68, "to": -0.62}}, "mean_basin_volumes_Å3": {"Cr": 11.3, "Rh": 16.7, "As": 16.8}}, "structure": {"cell": {"a": 6.438, "c": 3.747}, "sites": [["Cr", "3f", 0.4086, 0, 0], ["Rh", "3g", 0.7448, 0, 0.5], ["As", "1a", 0, 0, 0], ["As", "2d", "1/3", "2/3", 0.5]], "relaxed_in": "r²SCAN", "starting_structure": "a measured one from the Crystallography Open Database"}, "ground_state": {"method": "r²SCAN", "program": "our DFT code", "energy_above_hull_meV_per_atom": 0, "magnetic_order": "antiferromagnetic"}, "notes_on_the_results": {"notes": ["The remaining notes are on the crystal's structure and ground state.", "Learned potentials relaxed some other structures of this formula and put them higher, and DFT didn't calculate them, so one may still be lower.", "A non-collinear magnetic order, of which none was calculated, is likely to be lower.", "In its magnetic order, a distortion strains the crystal by up to 0.3% and shifts atoms by up to 0.04 Å, which is averaged out in the structure that is given."]}, "run_times": {"this_property": ["Our DFT code, r²SCAN single point with Bader charges (18 atoms, 336 k-points, spin-polarised): 2.0 min on 16 vCPUs (Intel Xeon)."]}}